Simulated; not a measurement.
{"material": "amorphous Ta₀.₇Ca₀.₃O₁.₂₅N₀.₅₃ on monolayer MoS₂", "family": "amorphous insulators on monolayer channels", "design": {"channel": "MoS2", "host": "Ta", "guest": "Ca", "share": 0.3, "nitrogen": 0.3}, "what": "one periodic stack of amorphous Ta₀.₇Ca₀.₃O₁.₂₅N₀.₅₃ and monolayer MoS₂, with two interfaces", "formula": "Ca12Mo12Ta28H8N22O53S24", "method": "A stack is periodic, with one perfect trigonal prismatic sheet of 12 formula units between the two faces of a film of the insulator. The film was melted and quenched alone by the learned potential PET-MAD, with every mass set to 25 u, and four hydrogens on each face, which extra anions balance (two H₂O in an oxide). Restraints kept it within 21 Å, the anions apart, and each hydrogen on an anion near its face. That potential, with D3's dispersion, laid the sheet on the film and set the stack's height. Then r²SCAN+rVV10 relaxed its atoms for up to about eight steps at Γ, and r²SCAN at one other k-point lined up the sheet and the film's middle by the potentials at their atoms. The insulator's edges are medians over 6 cells of the glass alone, which PET-MAD quenched and r²SCAN relaxed. They are from PBE0 with 1/ε∞ of exact exchange, in one snapshot of PET-MAD's zero-point and 300 K vibrations. The sheet is cut from the 2H crystal, as r²SCAN+rVV10 relaxes that. Its edges are the free sheet's in HSE06, each moved as spin–orbit coupling moves r²SCAN's. The code is our DFT code, but for the crystal, the spin–orbit shifts and the glass's ε∞, which are VASP's.", "check_against_measurements": {"summary": "This method failed its check, against 20 barriers for holes by photoemission on MoS₂ and WS₂ of one or more layers. A change of insulator was 1.31 eV off (root mean square), where 0.5 was allowed and predicting no change gives 1.28. The values were 1.0 eV off, and the worst, one each of TiO₂ and ZnO, 2.5 eV. Three changes of channel on silica were 0.95 eV off, against 0.57. Six conduction edges by internal photoemission were from 0.4 eV too low to 1.4 eV too high. These figures are from before hydrogen was tethered to the anions in the melt. The channel's gap, which the barrier for electrons subtracts, is unchecked, as are the density, the permittivity and the bonds.", "properties": {}}, "caveats": ["The barriers rest on the dipoles of the film's faces, which the potential and the assumed amount of hydrogen set, and the standard errors leave that out. The potential feels no long-range field, and nothing keeps a film unpolarised. So a stack's barriers are for the film's middle, between faces whose own can differ by 2 eV. An insulator that is grown on a sheet may meet it quite differently, and its screening of the sheet's gap isn't included.", "A stack has a gap if r²SCAN gives it over 0.3 eV at its one k-point. The others are averaged in, and the mean is unsound if they are the majority.", "By our own rule, a cell is partly crystallised if its cations' strongest Bragg peak is over half a perfect crystal's. Glassy ones have 0.15 to 0.4 of it, and some lie between.", "The hybrid's gaps of these glasses can miss those of real films by about 2 eV either way. Silica's is 9.9 eV against a measured 8.9 (Afanas'ev and Stesmans, 2000).", "The quick quench leaves defects in some films, such as molecules of water, or silicon with under four anions."], "this_stack": {"electron_barrier_ev": 1.931, "hole_barrier_ev": 0.179, "r2scan_gap_at_one_k_point_ev": 1.436}, "mean_of_all_stacks": {"electron_barrier_ev": 1.425, "hole_barrier_ev": 0.685, "percent_with_a_gap": 100.0}, "partly_crystallised": false, "strongest_bragg_peak_of_the_cations": 0.231, "closest_pair_across_without_hydrogen": {"atoms": "S–O", "angstrom": 2.97}, "hydrogens_on_no_anion": 0, "oxygens_with_two_or_more_hydrogens": 1, "quench_ps": 15.0, "structure_from_learned_potential": {"lattice_angstrom": [[11.0, 0.0, 0.0], [-5.5, 9.526, 0.0], [0.0, 0.0, 26.143]], "sites_fractional": [["Mo", 0.1493, 0.6734, 0.0609], ["S", 0.8162, 0.3392, 0.0025], ["S", 0.8176, 0.3418, 0.1206], ["Mo", 0.3163, 0.0069, 0.0618], ["S", 0.9825, 0.673, 0.001], ["S", 0.9823, 0.6759, 0.119], ["Mo", 0.1503, 0.1751, 0.0609], ["S", 0.8151, 0.8409, 0.0007], ["S", 0.8158, 0.8415, 0.1193], ["Mo", 0.317, 0.507, 0.0616], ["S", 0.9837, 0.1745, 0.0013], ["S", 0.9828, 0.1728, 0.1206], ["Mo", 0.484, 0.8407, 0.0615], ["S", 0.1502, 0.5062, 0.0018], ["S", 0.1495, 0.5075, 0.1209], ["Mo", 0.4831, 0.3422, 0.0624], ["S", 0.1518, 0.0091, 0.0012], ["S", 0.1495, 0.0082, 0.1194], ["Mo", 0.6495, 0.674, 0.0608], ["S", 0.318, 0.3419, 0.0021], ["S", 0.3155, 0.3407, 0.1213], ["Mo", 0.8163, 0.0075, 0.0607], ["S", 0.4826, 0.6739, 0.0019], ["S", 0.4837, 0.6741, 0.1209], ["Mo", 0.65, 0.1726, 0.0623], ["S", 0.3172, 0.8412, 0.0024], ["S", 0.3158, 0.8394, 0.1208], ["Mo", 0.8155, 0.5076, 0.0608], ["S", 0.4842, 0.1755, 0.0044], ["S", 0.4828, 0.1737, 0.1217], ["Mo", 0.9823, 0.8416, 0.0597], ["S", 0.6485, 0.5064, 0.0017], ["S", 0.6511, 0.5095, 0.1212], ["Mo", 0.9839, 0.3396, 0.0612], ["S", 0.6493, 0.008, 0.0018], ["S", 0.6506, 0.0065, 0.1211], ["O", 0.2656, 0.5701, 0.7058], ["Ca", 0.0395, 0.5242, 0.7019], ["Ta", 0.4747, 0.0126, 0.3931], ["O", 0.8639, 0.393, 0.5769], ["Ta", 0.3208, 0.9624, 0.5089], ["Ta", 0.5434, 0.5232, 0.5826], ["O", 0.3936, 0.8244, 0.7822], ["Ta", 0.0036, 0.8061, 0.6923], ["O", 0.4612, 0.1555, 0.8873], ["O", 0.1918, 0.7097, 0.3154], ["Ta", 0.7174, 0.0189, 0.3266], ["N", 0.1618, 0.5286, 0.4303], ["N", 0.706, 0.5697, 0.8461], ["O", 0.9269, 0.753, 0.543], ["O", 0.9474, 0.5132, 0.369], ["Ca", 0.6621, 0.6863, 0.405], ["O", 0.864, 0.2992, 0.4582], ["Ca", 0.9993, 0.9958, 0.5308], ["O", 0.5723, 0.7219, 0.684], ["Ta", 0.6408, 0.5007, 0.2876], ["Ta", 0.8138, 0.252, 0.6262], ["O", 0.7517, 0.5672, 0.4553], ["Ta", 0.1168, 0.7964, 0.2657], ["Ta", 0.5859, 0.1318, 0.7206], ["O", 0.1234, 0.6591, 0.6017], ["Ca", 0.4337, 0.1325, 0.284], ["N", 0.0083, 0.1611, 0.3952], ["N", 0.6769, 0.026, 0.4016], ["O", 0.7276, 0.0794, 0.5988], ["O", 0.0738, 0.0669, 0.3064], ["Ta", 0.0382, 0.4332, 0.4877], ["O", 0.6358, 0.0128, 0.8591], ["O", 0.4761, 0.3556, 0.265], ["O", 0.4171, 0.3714, 0.5363], ["O", 0.0655, 0.3157, 0.2461], ["O", 0.1948, 0.3758, 0.3394], ["O", 0.3656, 0.0513, 0.5702], ["O", 0.9986, 0.8111, 0.3213], ["Ca", 0.3768, 0.8109, 0.6952], ["N", 0.0944, 0.9861, 0.6619], ["Ta", 0.8529, 0.5146, 0.8325], ["N", 0.0262, 0.6591, 0.8573], ["O", 0.4062, 0.0436, 0.6952], ["O", 0.3546, 0.5729, 0.5192], ["O", 0.5996, 0.2249, 0.3714], ["Ta", 0.9115, 0.5907, 0.5812], ["N", 0.2328, 0.287, 0.6929], ["O", 0.7089, 0.5068, 0.5743], ["O", 0.8386, 0.7743, 0.7277], ["O", 0.4865, 0.5872, 0.3166], ["N", 0.6545, 0.8111, 0.7919], ["O", 0.5198, 0.4417, 0.6507], ["O", 0.1142, 0.4501, 0.5568], ["Ca", 0.6184, 0.8956, 0.546], ["Ta", 0.9265, 0.7145, 0.4699], ["Ca", 0.7023, 0.4981, 0.705], ["O", 0.5756, 0.7848, 0.4617], ["N", 0.9927, 0.8726, 0.2231], ["Ta", 0.0625, 0.1494, 0.6615], ["O", 0.3559, 0.7963, 0.4033], ["O", 0.3523, 0.8354, 0.879], ["O", 0.4258, 0.7997, 0.6127], ["O", 0.0789, 0.7605, 0.4187], ["O", 0.7375, 0.693, 0.2626], ["Ta", 0.6259, 0.1815, 0.8533], ["O", 0.2743, 0.9479, 0.2423], ["Ta", 0.2053, 0.3346, 0.4116], ["Ta", 0.387, 0.6769, 0.457], ["O", 0.6545, 0.4882, 0.3586], ["Ta", 0.713, 0.8625, 0.7203], ["N", 0.4545, 0.6342, 0.8539], ["Ta", 0.78, 0.3572, 0.3424], ["Ta", 0.8817, 0.8827, 0.2876], ["O", 0.8314, 0.0334, 0.5003], ["O", 0.0517, 0.6447, 0.224], ["Ta", 0.4982, 0.8228, 0.8362], ["Ta", 0.3669, 0.4818, 0.6862], ["O", 0.3278, 0.0138, 0.3581], ["Ca", 0.5307, 0.3331, 0.4358], ["O", 0.8714, 0.5048, 0.7616], ["Ta", 0.2863, 0.6603, 0.5756], ["O", 0.3005, 0.2378, 0.4125], ["O", 0.8752, 0.0217, 0.6916], ["N", 0.5863, 0.2055, 0.7856], ["N", 0.7927, 0.3452, 0.8699], ["O", 0.8963, 0.8506, 0.4425], ["Ta", 0.1366, 0.6548, 0.3823], ["Ca", 0.9439, 0.4165, 0.2251], ["O", 0.7431, 0.8524, 0.3427], ["N", 0.3296, 0.7857, 0.5132], ["Ca", 0.3465, 0.1578, 0.6381], ["O", 0.1318, 0.7734, 0.7288], ["Ta", 0.8503, 0.1224, 0.4385], ["Ta", 0.5756, 0.6143, 0.8096], ["N", 0.9112, 0.6365, 0.652], ["N", 0.8539, 0.2361, 0.3281], ["O", 0.4994, 0.5055, 0.7491], ["O", 0.992, 0.5791, 0.5047], ["O", 0.3983, 0.5232, 0.422], ["O", 0.1504, 0.9482, 0.4889], ["N", 0.4595, 0.0783, 0.4588], ["Ta", 0.2317, 0.3558, 0.551], ["Ca", 0.121, 0.9979, 0.3899], ["O", 0.631, 0.7087, 0.5693], ["Ta", 0.0287, 0.2171, 0.305], ["N", 0.1215, 0.1877, 0.5896], ["N", 0.6993, 0.2822, 0.6745], ["N", 0.1272, 0.3034, 0.4848], ["O", 0.6245, 0.983, 0.719], ["N", 0.8464, 0.0348, 0.2703], ["O", 0.5435, 0.995, 0.3101], ["N", 0.7549, 0.4099, 0.2759], ["O", 0.9793, 0.2927, 0.6614], ["Ca", 0.209, 0.8333, 0.8135], ["N", 0.3442, 0.5058, 0.6098], ["H", 0.3876, 0.5134, 0.3203], ["H", 0.9341, 0.8067, 0.1947], ["H", 0.0604, 0.9669, 0.2074], ["H", 0.4875, 0.657, 0.2941], ["H", 0.4499, 0.1659, 0.9234], ["H", 0.7024, 0.5833, 0.8847], ["H", 0.3516, 0.8444, 0.9157], ["H", 0.0644, 0.6618, 0.893]]}, "structure_after_r2scan": {"lattice_angstrom": [[11.0, 0.0, 0.0], [-5.5, 9.526, 0.0], [0.0, 0.0, 26.143]], "sites_fractional": [["Mo", 0.1545, 0.7134, 0.0598], ["S", 0.8206, 0.3797, 0.0012], ["S", 0.8225, 0.3816, 0.1205], ["Mo", 0.3211, 0.047, 0.0613], ["S", 0.9872, 0.7131, 0.9999], ["S", 0.9888, 0.7145, 0.1185], ["Mo", 0.1551, 0.2147, 0.0605], ["S", 0.8206, 0.8806, 0.0], ["S", 0.8213, 0.8813, 0.1194], ["Mo", 0.3215, 0.5472, 0.0604], ["S", 0.9887, 0.2145, 0.0004], ["S", 0.9874, 0.2132, 0.1201], ["Mo", 0.4882, 0.8807, 0.0607], ["S", 0.1549, 0.5465, 0.0002], ["S", 0.1554, 0.5478, 0.1199], ["Mo", 0.488, 0.3817, 0.0618], ["S", 0.1564, 0.0485, 0.0007], ["S", 0.1538, 0.0472, 0.1199], ["Mo", 0.6547, 0.7142, 0.0602], ["S", 0.3226, 0.3809, 0.001], ["S", 0.3203, 0.3811, 0.121], ["Mo", 0.8211, 0.0476, 0.0599], ["S", 0.488, 0.7144, 0.0006], ["S", 0.4883, 0.7138, 0.1202], ["Mo", 0.6549, 0.2136, 0.0615], ["S", 0.322, 0.882, 0.0012], ["S", 0.3203, 0.8787, 0.1204], ["Mo", 0.8213, 0.5476, 0.0604], ["S", 0.4885, 0.2158, 0.0032], ["S", 0.4876, 0.2135, 0.1215], ["Mo", 0.9879, 0.8808, 0.0595], ["S", 0.6536, 0.5464, 0.0009], ["S", 0.656, 0.5492, 0.1208], ["Mo", 0.9886, 0.3806, 0.0603], ["S", 0.6539, 0.0482, 0.0007], ["S", 0.6551, 0.0463, 0.1207], ["O", 0.2691, 0.557, 0.7054], ["Ca", 0.0447, 0.5161, 0.7014], ["Ta", 0.4743, 0.0022, 0.3939], ["O", 0.8605, 0.3765, 0.5763], ["Ta", 0.3174, 0.9474, 0.5096], ["Ta", 0.541, 0.5126, 0.5822], ["O", 0.3884, 0.8005, 0.7827], ["Ta", 0.0014, 0.7924, 0.6916], ["O", 0.4618, 0.1407, 0.8909], ["O", 0.1798, 0.6866, 0.3135], ["Ta", 0.7168, 0.0113, 0.3265], ["N", 0.1575, 0.5162, 0.4298], ["N", 0.7096, 0.5617, 0.8468], ["O", 0.9211, 0.7369, 0.5435], ["O", 0.9402, 0.5036, 0.3724], ["Ca", 0.6654, 0.6796, 0.4066], ["O", 0.8613, 0.2853, 0.4596], ["Ca", 0.9919, 0.9763, 0.5349], ["O", 0.5796, 0.7289, 0.6854], ["Ta", 0.6328, 0.4892, 0.2893], ["Ta", 0.8149, 0.2389, 0.6267], ["O", 0.7517, 0.5573, 0.456], ["Ta", 0.1086, 0.7772, 0.2644], ["Ta", 0.5883, 0.1231, 0.723], ["O", 0.1205, 0.6457, 0.6013], ["Ca", 0.4241, 0.1161, 0.2835], ["N", 0.0066, 0.1505, 0.3946], ["N", 0.6784, 0.0203, 0.4012], ["O", 0.7312, 0.0638, 0.6011], ["O", 0.0716, 0.0559, 0.3058], ["Ta", 0.036, 0.4206, 0.4881], ["O", 0.6364, 0.0037, 0.8574], ["O", 0.4732, 0.3405, 0.2644], ["O", 0.4138, 0.3595, 0.5363], ["O", 0.0681, 0.3073, 0.2459], ["O", 0.1935, 0.3644, 0.3397], ["O", 0.3712, 0.0373, 0.5703], ["O", 0.9994, 0.8, 0.3207], ["Ca", 0.3984, 0.7989, 0.6949], ["N", 0.0901, 0.9714, 0.6591], ["Ta", 0.8514, 0.4991, 0.8324], ["N", 0.0252, 0.6406, 0.858], ["O", 0.409, 0.026, 0.6974], ["O", 0.3486, 0.5588, 0.5185], ["O", 0.5979, 0.2155, 0.3736], ["Ta", 0.9055, 0.5742, 0.5807], ["N", 0.2359, 0.2685, 0.6939], ["O", 0.7047, 0.4907, 0.5747], ["O", 0.839, 0.762, 0.7289], ["O", 0.4748, 0.571, 0.3132], ["N", 0.6546, 0.7985, 0.7946], ["O", 0.5252, 0.4423, 0.652], ["O", 0.1114, 0.436, 0.5575], ["Ca", 0.6144, 0.8843, 0.5461], ["Ta", 0.9272, 0.7036, 0.4701], ["Ca", 0.7031, 0.4833, 0.7055], ["O", 0.5716, 0.7735, 0.4611], ["N", 0.9831, 0.8549, 0.2224], ["Ta", 0.0635, 0.1389, 0.6613], ["O", 0.3531, 0.7839, 0.4024], ["O", 0.353, 0.8303, 0.8788], ["O", 0.4247, 0.7873, 0.6111], ["O", 0.0812, 0.7525, 0.4189], ["O", 0.7339, 0.6805, 0.2641], ["Ta", 0.6245, 0.1707, 0.8535], ["O", 0.2665, 0.9289, 0.2415], ["Ta", 0.2039, 0.3235, 0.412], ["Ta", 0.3829, 0.6647, 0.4564], ["O", 0.6444, 0.477, 0.3602], ["Ta", 0.7217, 0.8579, 0.7239], ["N", 0.4556, 0.6231, 0.8559], ["Ta", 0.7772, 0.3473, 0.3439], ["Ta", 0.8807, 0.8732, 0.2881], ["O", 0.8293, 0.0168, 0.5003], ["O", 0.0404, 0.6285, 0.2203], ["Ta", 0.4977, 0.8107, 0.8367], ["Ta", 0.3643, 0.4627, 0.6861], ["O", 0.328, 0.0019, 0.3577], ["Ca", 0.5262, 0.325, 0.4366], ["O", 0.8745, 0.4927, 0.762], ["Ta", 0.2828, 0.6464, 0.5752], ["O", 0.2966, 0.2244, 0.4126], ["O", 0.8852, 0.0198, 0.6969], ["N", 0.5885, 0.2064, 0.7864], ["N", 0.7933, 0.3309, 0.871], ["O", 0.8961, 0.839, 0.442], ["Ta", 0.1338, 0.6433, 0.3821], ["Ca", 0.9356, 0.4016, 0.2298], ["O", 0.744, 0.8457, 0.3434], ["N", 0.3244, 0.7702, 0.5122], ["Ca", 0.3405, 0.13, 0.6399], ["O", 0.1292, 0.762, 0.7285], ["Ta", 0.8518, 0.1109, 0.4396], ["Ta", 0.5733, 0.6005, 0.811], ["N", 0.9087, 0.6223, 0.6519], ["N", 0.854, 0.2301, 0.3256], ["O", 0.4969, 0.4959, 0.7495], ["O", 0.9913, 0.568, 0.5054], ["O", 0.3953, 0.5088, 0.4224], ["O", 0.1458, 0.9327, 0.4919], ["N", 0.4539, 0.063, 0.4591], ["Ta", 0.2281, 0.3421, 0.5513], ["Ca", 0.12, 0.9863, 0.3898], ["O", 0.6304, 0.6967, 0.5673], ["Ta", 0.0285, 0.2084, 0.3049], ["N", 0.1145, 0.1742, 0.589], ["N", 0.6997, 0.269, 0.675], ["N", 0.1238, 0.2914, 0.4847], ["O", 0.6361, 0.9816, 0.7255], ["N", 0.8446, 0.0238, 0.27], ["O", 0.545, 0.9866, 0.308], ["N", 0.7548, 0.407, 0.2785], ["O", 0.9823, 0.2834, 0.6615], ["Ca", 0.2051, 0.8148, 0.8119], ["N", 0.3445, 0.4941, 0.6096], ["H", 0.3764, 0.4969, 0.3188], ["H", 0.9169, 0.7825, 0.1971], ["H", 0.049, 0.9446, 0.2035], ["H", 0.4722, 0.636, 0.289], ["H", 0.4559, 0.1955, 0.9186], ["H", 0.7203, 0.5924, 0.8843], ["H", 0.3642, 0.873, 0.912], ["H", 0.0696, 0.6362, 0.8916]]}, "definitions": "The barrier for holes is the channel's valence edge less the insulator's, and that for electrons is the insulator's conduction edge less the channel's. By our own rule, the glass's valence edge passes over one filled level for every 20 anions, which in oxides usually puts it 0.2 to 0.7 eV under the highest, and with nitrogen can put it further. Its conduction edge passes over up to as many empty levels that are spread over fewer than ten atoms.", "run_times": ["r²SCAN and HSE06 on the channel in our DFT code, 2 runs (3 to 12 atoms): 8 to 30 s each on 16 vCPUs (AMD EPYC, Intel Xeon).", "melt, quench and vibrations of the glass with PET-MAD, 6 runs (103 atoms): 1,207 to 2,504 s each on 4 vCPUs (AMD EPYC, Intel Xeon).", "r²SCAN relaxation of the glass in our DFT code, 6 runs (103 atoms): 112 to 318 s each on 16 vCPUs (AMD EPYC, Intel Xeon).", "levels of the glass in our DFT code, once with HSE06 and twice with dielectric-dependent PBE0, 6 runs (103 atoms): 246 to 1,634 s each on 16 vCPUs (AMD EPYC, Intel Xeon).", "melt and quench of the film with PET-MAD, 16 runs (123 atoms): 855 to 2,671 s each on 4 vCPUs (AMD EPYC, Intel Xeon).", "relaxation of the sheet on the film with PET-MAD and D3, 16 runs (159 atoms): 214 to 642 s each on 4 vCPUs (AMD EPYC, Intel Xeon).", "r²SCAN+rVV10 relaxation of the stack in our DFT code, 16 runs (159 atoms): 57 to 133 s each on 16 vCPUs (AMD EPYC, Intel Xeon)."]}